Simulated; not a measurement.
{"formula": "CaCd2P2", "space_group": "P-3m1", "property": "relaxed structure and formation energy", "method": {"name": "r²SCAN", "program": "dft", "known_error": "On compounds other than oxides and halides in our tests, it missed measured formation enthalpies by 0.06 eV per atom and volumes by 1.6% on average. Its competing phases and elements may have used one too. Put on one zero, their energies agreed within 0.13 meV per atom in nine of ten, but about one magnetic run in fifty ended in another state."}, "notes": ["A learned potential took the relaxation's first steps, and DFT finished it. No distortion of lower symmetry was looked for, except any that an order of spins or orbitals brings, so the crystal may be unstable against one.", "The hull is built from a list of measured and predicted phases of these elements, in the same method. Most of those were relaxed by a learned potential and then loosely by DFT, which in a few left the potential's cell as it was.", "The formation energy is relative to fcc Ca, hcp Cd and black P (measured enthalpies usually start from red P or else from white P, which lies higher).", "Our list of phases has no other structure of this formula, so none was compared.", "The gap in r²SCAN is typically 20 to 30% too narrow, by our tests."], "structure": {"cell": {"a": 4.288, "c": 7.043}, "sites": [["Ca", "1a", 0, 0, 0], ["Cd", "2d", "1/3", "2/3", 0.3617], ["P", "2d", "1/3", "2/3", 0.7592]], "relaxed_in": "r²SCAN", "before_relaxation": {"source": "a measured one from the Crystallography Open Database", "space_group": "P-3m1", "cell": {"a": 4.277, "c": 7.031}, "sites": [["Ca", "1a", 0, 0, 0], ["Cd", "2d", "1/3", "2/3", 0.3631], ["P", "2d", "1/3", "2/3", 0.7595]]}}, "values": {"formation_energy_eV_per_atom": -0.721, "energy_above_hull_meV_per_atom": 0, "cohesive_energy_eV_per_atom": 2.92, "band_gap_eV": 1.34, "gap_is_direct": true, "least_direct_gap_eV": 1.34, "density_g_per_cm3": 4.84, "volume_Å3_per_atom": 22.43, "magnetic_order": "none", "dimensions_of_bonding": 3, "is_polar": false, "nearest_neighbours_Å": {"Cd–P": 2.62, "Ca–P": 3.0}, "neighbours": {"Ca": "6 P at 3.00 Å [CaP₆ octahedron]", "Cd": "4 P (3 at 2.62 and 1 at 2.80 Å) and 3 Cd at 3.15 Å [CdP₄ tetrahedron]", "P": "4 Cd (3 at 2.62 and 1 at 2.80 Å) and 3 Ca at 3.00 Å"}, "shortest_distances_of_other_pairs_Å": {"Ca–Cd": 3.55}, "lowest_mixture_of_other_formulas": [{"formula": "Cd3P2", "space_group": "P4_2/nmc", "share_of_atoms": 0.5, "formation_energy_eV_per_atom": -0.15, "structure_is_from": "the Materials Project"}, {"formula": "Ca2CdP2", "space_group": "Cmc2_1", "share_of_atoms": 0.5, "formation_energy_eV_per_atom": -1.089, "structure_is_from": "the Materials Project"}], "energy_above_that_mixture_meV_per_atom": -102}, "measured": ["Measured at an unlisted temperature: a = 4.277 Å and c = 7.031 Å (Zeitschrift für Naturforschung B 32, 753, 1977; COD 7221218). The relaxed volume is 0.7% larger. In the measured cell, the relaxed fractional coordinates put every atom within 0.01 Å of its measured place.", "The measured band gap is 1.58 eV, a direct gap, at 298 K, by photoluminescence, on a pressed powder, taken here to be of the form with space group P-3m1 (Pike et al., Chemistry of Materials, 2025).", "A measured gap includes the effects of vibrations and of spin–orbit coupling, which usually narrow it, and an optical one is lower again by the exciton's binding. Where the gap is indirect, a value that isn't said to be direct or indirect may be the lowest direct gap.", "Measured: band gap 1.58 eV (powder, photoluminescence).", "Measured: density 4.87 g/cm³ (CaAl2Si2 type, X-ray density, X-ray diffraction).", "Measured: volume 22.28 Å³/atom (diffraction)."], "notes_on_the_results": {"notes": ["Through its 6 P, Ca shares edges with 6 Ca and 6 Cd, and corners with 12 Cd. Through its 4 P, Cd shares edges with 3 Ca and 3 Cd, and corners with 6 Ca and 6 Cd (Cd–P–Cd 110°).", "The relaxed crystal is itself among the listed phases, one from the Materials Project, and the Materials Project or the COD lists a sample in its space group.", "No moments survive from a start with parallel spins.", "The band gap is direct, at Γ."]}, "run_times": {"relaxation_and_ground_state": ["r²SCAN single point, 2 runs (5 atoms): 7 s (108 k-points, spin-polarised) and 8 s (450 k-points) on 4 vCPUs (AMD EPYC).", "r²SCAN relaxation (5 atoms, 108 k-points, 4 steps): 7 s on 4 vCPUs (AMD EPYC).", "r²SCAN single point with band energies, 2 runs (5 atoms, 108 k-points): 5 s (bands at 3 k-points) and 9 s (bands at 69 k-points) on 4 vCPUs (AMD EPYC).", "Together these used 2.4 vCPU-minutes."]}}